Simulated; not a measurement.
{"formula": "C9H11ClCu2O10", "space_group": "Cmcm", "property": "band gap and magnetic moments under pressure", "method": {"name": "r²SCAN+rVV10, from cells of slightly less and more volume with the shape and atoms relaxed, at 0 K", "program": "dft", "known_error": "In our tests of r²SCAN on nine mostly stiff crystals without moments, the gap's dE/d ln V was on average 1.0 eV from the measured one and its dE/dP 7 meV per GPa, though a soft crystal's error per GPa can be many times that, and those tests say nothing of a magnet's slopes."}, "notes": ["Its molecules, chains or layers are only weakly bound to one another, so the modulus, and any slope per GPa, is rough.", "The remaining notes are on the crystal's structure and ground state.", "r²SCAN binds monovalent Cu in oxides too weakly against divalent Cu and the metal, by about 0.1 eV for each Cu atom in our test against measurement. So it makes Cu₂O unstable against CuO and Cu, though the real one is stable. r²SCAN binds monovalent Cu in halides too weakly against divalent Cu and the metal, by 0.3 to 0.5 eV for each Cu atom in our tests against measurement. So it makes the real CuCl, CuBr and CuI unstable, and halides with less Cu too stable.", "Without a U, the gap in r²SCAN+rVV10 of a compound with moments on an open d shell can be several times too narrow.", "r²SCAN+rVV10 can choose the wrong magnetic order, or give one to a crystal that really has none."], "caution": "Some of these results are doubtful; see the notes after them.", "structure": {"cell": {"a": 14.148, "b": 14.689, "c": 7.181}, "sites": [["Cu", "8g", 0.1532, 0.1103, 0.25], ["H", "4c", 0, 0.6213, 0.25], ["H", "8g", 0.1507, 0.367, 0.25], ["H", "16h", 0.0959, 0.0957, 0.578], ["H", "16h", 0.2021, 0.0743, 0.5836], ["C", "4c", 0, 0.2562, 0.25], ["C", "4c", 0, 0.3582, 0.25], ["C", "4c", 0, 0.5476, 0.25], ["C", "8g", 0.0853, 0.4054, 0.25], ["C", "8g", 0.0853, 0.5003, 0.25], ["C", "8g", 0.1741, 0.5542, 0.25], ["O", "8g", 0.08, 0.2191, 0.25], ["O", "8g", 0.1741, 0.6377, 0.25], ["O", "8g", 0.2544, 0.5083, 0.25], ["O", "16h", 0.1561, 0.1144, 0.5229], ["Cl", "4c", 0, -0.0168, 0.25]], "relaxed_in": "r²SCAN+rVV10", "starting_structure": "a measured one from the Crystallography Open Database"}, "values": {"gap_slope_with_pressure_meV_per_GPa": 63.0, "gap_slope_with_log_volume_eV": -1.2, "least_direct_gap_slope_with_log_volume_eV": -1.2, "log_moment_slope_with_log_volume": -0.04, "hydrostatic_bulk_modulus_GPa": 19.0}, "ground_state": {"method": "r²SCAN+rVV10", "program": "dft", "energy_above_hull_meV_per_atom": 138, "band_gap_eV": 1.68, "magnetic_order": "antiferromagnetic"}, "notes_on_the_results": {"notes": ["With 2% less and more volume (steps of 0.02 in ln V), and the shape and atoms relaxed, in the same magnetic order, the pressure changes by +0.41 and −0.35 GPa, which is a bulk modulus of 19.0 GPa. Each 1% of volume changes a by −0.02%, b by 0.33% and c by 0.69%.", "The r²SCAN+rVV10 gap changes by +24 meV when squeezed and by −24 meV when stretched, so dE/d ln V is −1.20 eV and dE/dP is 63.0 meV per GPa.", "The gap stays direct, so the least direct gap has nearly the same slope.", "The integral of the spin density's size, which is 0.07 μB per atom, changes by +0.09% when squeezed and by −0.08% when stretched, so d ln m/d ln V is −0.04.", "Its elastic constants didn't settle whether the structure is mechanically stable, and these results are for it with its symmetry kept.", "The remaining notes are on the crystal's structure and ground state.", "The crystal's relaxation moved far from the starting structure."]}, "run_times": {"this_property": ["r²SCAN+rVV10 relaxation in a fixed cell, 8 runs (66 atoms, 54 k-points, spin-polarised): from 75 s (2 steps) to 5.7 min (8 steps) on 16 vCPUs, summing to 24 min.", "r²SCAN+rVV10 single point with band energies, 3 runs (66 atoms, 54 k-points, bands at 24 k-points, spin-polarised): 63 s to 1.8 min each on 16 vCPUs (Intel Xeon), summing to 4.4 min.", "Together these used 7.6 vCPU-hours."]}}